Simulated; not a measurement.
{"formula": "K2OsO3", "space_group": "P6_3/m", "property": "magnetic ground state among collinear orders", "method": {"name": "r²SCAN", "program": "dft", "known_error": "On insulators without a U in our tests, it told rightly whether a magnet has a net moment or is an antiferromagnet in 124 of 135, missed measured ordered moments by 0.4 μB on average, and gave an order to 9 of 22 that really have none. Its competing phases and elements may have used any of our builds. Put on one zero, their energies agreed within 0.13 meV per atom in nine of ten, but about one magnetic run in fifty ended in another state."}, "notes": ["The moments are spins alone, and a site's is that within a sphere whose radius is about 0.4 of its atom's shortest bond. That holds only a third to three quarters of a 4d or 5d ion's spin.", "The values with spin–orbit coupling rest on a further run, with no atom moved and the spins started along c. All the others leave it out.", "With spin–orbit coupling a gap in r²SCAN is usually too narrow, so it needn't be nearer the real one than the gap without.", "The magnetic orders were compared without spin–orbit coupling, which is strong on Os, and can change which is lowest."], "caution": "Some of these results are doubtful; see the notes after them.", "structure": {"cell": {"a": 6.404, "c": 7.224}, "sites": [["K", "2b", 0, 0, 0], ["K", "2c", "1/3", "2/3", 0.25], ["Os", "2d", "2/3", "1/3", 0.25], ["O", "6h", 0.3585, 0.101, 0.25]], "relaxed_in": "r²SCAN", "starting_structure": "a calculated one from the Open Quantum Materials Database"}, "values": {"magnetic_order": "antiferromagnetic", "kind_of_order_is_decided_in_this_method": true, "net_moment_μB_per_formula_unit": 0.0, "site_moments_μB": {"Os": [0.7, -0.7], "O": [0.18, -0.18]}, "with_spin_orbit": {"sizes_of_spin_moments_μB": {"Os": 0.69, "O": 0.18}}, "without_it_on_the_same_k_points": {"sizes_of_spin_moments_μB": {"Os": 0.7, "O": 0.18}}, "list_of_orders": [{"order": "the ground state's order (spins opposed in all of the Os–Os pairs at 5.17 Å and none at 6.40 Å)", "energy_meV_per_magnetic_atom": -1.4}, {"order": "spins opposed in 1/3 of the Os–Os pairs at 5.17 Å and 2/3 at 6.40 Å", "energy_meV_per_magnetic_atom": -1.0}, {"order": "spins opposed in half of the Os–Os pairs at 5.17 Å and 2/3 at 6.40 Å", "energy_meV_per_magnetic_atom": -0.8}, {"order": "spins opposed in half of the Os–Os pairs at 5.17 Å and none at 6.40 Å", "energy_meV_per_magnetic_atom": -0.8}, {"order": "parallel spins", "energy_meV_per_magnetic_atom": 0}]}, "ground_state": {"method": "r²SCAN", "program": "dft", "energy_above_hull_meV_per_atom": 43}, "notes_on_the_results": {"notes": ["By their coarse meshes of k-points, the list's energies can be several meV off.", "Spins are opposed in all of the Os–Os pairs at 5.17 Å and in none at 6.40 Å. The spins form alternating (001) layers, 3.6 Å apart.", "This is the lowest state found from seven collinear starts. The list's distances and energies, per Os, are from rougher runs with fewer k-points, on the structure relaxed from parallel spins. With the full k-points, and relaxed only where that promised a gain, this state lies 1.4 meV per Os below parallel spins. Relaxing this order promised next to no gain, so its structure is the one to which the parallel start relaxed. The list leaves out further states, from −0.6 up.", "Without a U, the gap in r²SCAN of a compound with moments on an open d shell can be several times too narrow."]}}